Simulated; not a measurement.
{"step": "CH3CH2CH3* → CH3CH2CH2* + H*", "face": "W(110)", "about": "Part of a network of reactions for the thermal atomic layer deposition of W on itself. The slab was cut from the crystal at rev-vdW-DF2's lattice (a = 3.172 Å), and is 6.7 Å thick, with its lowest 50% of atoms held. In rev-vdW-DF2's tests of this slab with Cl, CO and an adatom, a finer k-mesh than the energies' moved an energy of adsorption by up to 0.04 eV (2.1%), a wider cell (where the site was the same) by 0.010 eV (0.5%), and more held layers by 0.02 eV (0.8%), where the percentages are of those energies' mean size.", "method": "Plane-wave PAW DFT in our DFT code. rev-vdW-DF2 made the structures and vibrations, from starts that learned potentials proposed, and r²SCAN+rVV10, optB88-vdW and RPBE are single points on those structures. optB88-vdW is close kin to rev-vdW-DF2, so their agreement shows little, and RPBE has no dispersion, so it binds large fragments too weakly. A star marks what is adsorbed. Each fragment is alone in its cell on a clean face, where a film that grows is crowded and rough. Energies are electronic, with no zero-point energy unless they say so. The slab is W64, with its lowest 32 atoms held, in a cell of 1.14 nm² by 25 Å, with a dipole correction. Its k-mesh is 3×3 for structures and 3×3 for energies, which are extrapolated from a Gaussian smearing of 0.2 eV. Each energy had a search for lower electronic states. rev-vdW-DF2's also tested for a magnet, and the other methods have spin only where it found one. Wavenumbers are with the slab held still, so by the reduced mass the stretch of a bond to one of its atoms is too low, by up to about half where that atom is much the lighter. Reactants and products are each at their lowest found, and apart, from runs that aren't among those timed here. Free molecules and solids were relaxed in rev-vdW-DF2 too, in cells and meshes of their own, and each method has one cutoff for them and the slab. Atoms count as bonded within 1.22 times the sum of their covalent radii plus 0.1 Å, and hollows of different stacking aren't told apart.", "search": "The learned potential PET-MAD began 18 scans and 40 guesses with the bonds half made, and refined the lowest, which it also tried at 24 other places. Another learned potential climbed from 32 copies of the lowest tops. DFT tried 4 of the lowest paths, and a lower one may exist. Moves between sites and conformers are taken to be faster than the step. One calculator jumped between all these structures, which is the likely cause of any warning on its trajectory's energy.", "known_errors": ["Against 15 barriers of small molecules on Ru, Rh, Ir and NiAl, derived from measurements (three are those of functionals that match molecular beams, one of them RPBE), the mean absolute error was 0.41 eV (46% of the mean size) in rev-vdW-DF2, 0.50 (55%) in r²SCAN+rVV10, 0.35 (39%) in optB88-vdW and 0.16 (18%) in RPBE. On average rev-vdW-DF2 put the 7 from the gas 0.56 eV (77%) too low, the 5 splittings on the surface 0.29 eV (31%) too low and the 3 recombinations 0.28 eV (22%) too high. In rev-vdW-DF2, 29 differences between them of over 0.2 eV (0.87 on average) were 58% off, and 86% had the right sign. So rev-vdW-DF2 missed our pass mark (0.2 eV and 25%, with differences under 50% off and 85% right in sign). RPBE met it. Trends between faces are barely tested. No measured case had a halogen, a precursor or a large ligand, or was on Mo or a silicide.", "A random 162 steps were searched again on PET-MAD alone, about three times as hard and from another seed. In rev-vdW-DF2 its top was over 0.1 eV lower (about 14% of a typical barrier) in 24, and that much higher in 11. Only 10 of the lower ones were converged saddles that lead to the products, and those were at most 0.5 eV lower.", "As a test of the program alone, VASP made r²SCAN+rVV10 single points on the same structures for 1099 steps of smaller fragments without spin. Its barriers differed from our DFT code's by a mean 0.004 eV (0.6% of their mean size), and by at most 0.03."], "outcome": "The top is a saddle that was converged on DFT's forces, with a negative curvature along its mode. DFT relaxations from its two sides gave the structures before and after it. Those could stop at 0.05 eV/Å, so either may be a shelf and no true minimum.", "top_above_the_reactants_eV": {"rev-vdW-DF2": 0.67, "r²SCAN+rVV10": 0.67, "optB88-vdW": 0.77, "RPBE": 0.91, "range": "0.24 eV, 32% of their mean size (0.10 eV without RPBE)"}, "top_above_the_free_molecule_eV": {"rev-vdW-DF2": 0.3, "r²SCAN+rVV10": 0.2, "optB88-vdW": 0.33, "RPBE": 1.15, "range": "0.95 eV, 192% of their mean size (0.13 eV without RPBE)", "signs": "agree"}, "reaction_energy_eV": {"rev-vdW-DF2": -0.82, "r²SCAN+rVV10": -1.11, "optB88-vdW": -0.6, "RPBE": -0.41, "range": "0.70 eV, 95% of their mean size (0.51 eV without RPBE)", "signs": "agree"}, "rates": {"about": "By transition-state theory, at kT/h over the highest in free energy of the top and the two sides, with no tunnelling, diffusion or count of equivalent paths. Where two fragments meet, a constant is per site, and is to be multiplied by both coverages. The adsorbate's atoms vibrate harmonically on a rigid slab, with imaginary modes and those under 50 cm⁻¹ raised to that, which understates the entropy of what is loosely bound.", "°C": [200, 300, 400], "forward": {"rev-vdW-DF2_zero_point_change_to_the_top_eV": -0.16, "rev-vdW-DF2_prefactor_over_the_top_at_300_°C_per_s": "7.8e+11", "log10_rate_constant_per_s": {"rev-vdW-DF2": [6.4, 7.4, 8.1], "r²SCAN+rVV10": [6.5, 7.4, 8.1], "optB88-vdW": [5.4, 6.5, 7.4], "RPBE": [3.9, 5.3, 6.4], "range": [2.6, 2.1, 1.7], "range_without_RPBE": [1.1, 0.9, 0.7]}}, "backward": {"rev-vdW-DF2_zero_point_change_to_the_top_eV": 0.0, "rev-vdW-DF2_prefactor_over_the_top_at_300_°C_per_s": "9.5e+13", "log10_rate_constant_per_s": {"rev-vdW-DF2": [-2.0, 0.9, 2.9], "r²SCAN+rVV10": [-5.1, -1.7, 0.7], "optB88-vdW": [-0.7, 2.0, 3.8], "RPBE": [-0.2, 2.4, 4.2], "range": [4.9, 4.1, 3.5], "range_without_RPBE": [4.4, 3.7, 3.1]}}, "from_the_gas": {"about": "Of an ideal gas that is trapped at every collision, and then either leaves or takes this step, on 15 sites a nm².", "collisions_per_site_and_s_at_10_Pa": [12000.0, 11000.0, 10000.0], "log10_chance_per_collision": {"rev-vdW-DF2": [-5.1, -4.7, -4.4], "r²SCAN+rVV10": [-4.1, -3.8, -3.6], "optB88-vdW": [-5.5, -5.0, -4.6], "RPBE": [-14.2, -12.2, -10.7], "range": [10.1, 8.4, 7.1], "range_without_RPBE": [1.4, 1.2, 1.0]}}}, "in_rev-vdW-DF2": {"apart": {"CH3CH2CH3*": "no bond to the slab", "CH3CH2CH2*": "C to 3 W; H to 1 W (×3); C to 1 W", "H*": "H to 3 W"}, "along_the_path": {"before": {"eV_against_the_top_on_the_structures_mesh": -0.65, "parting_C1–H2_Å": 1.12, "bonded": "no bond to the slab"}, "top": {"eV_against_the_top_on_the_structures_mesh": 0.0, "parting_C1–H2_Å": 1.55, "bonded": "C to 1 W; H to 2 W"}, "after": {"eV_against_the_top_on_the_structures_mesh": -1.33, "parting_C1–H2_Å": 2.96, "bonded": "C to 3 W; H to 3 W; H to 1 W (×2); C to 1 W"}}, "at_the_top": {"bonds_to_the_slab_Å": {"C1–W(s)": [2.4], "H2–W(s)": [1.83, 2.12]}, "own_bonds_Å": {"C1–C5": 1.52, "C5–C8": 1.52}, "bader_charge_e": -0.37, "bader_charges_e": {"C1": -0.24, "C5": 0.06, "C8": 0.02}, "work_function_eV": {"clean": 5.02, "with_it": 4.5}, "d_band_centre_of_the_bonded_atoms_when_clean_eV": 0.0, "largest_move_of_a_slab_atom_Å": 0.13, "wavenumbers_cm-1": "1002i 30 64 103 150 176 232 339 375 473 689 750 873 927 987 1045 1092 1145 1206 1288 1356 1373 1383 1426 1434 1670 2648 2877 2903 2925 2971 2989 3013", "structure_Å": "C1 0.00 0.00 2.52; H2 1.07 0.38 1.46; H3 0.22 0.92 3.07; H4 -1.10 -0.11 2.49; C5 0.68 -1.22 3.13; H6 0.05 -1.61 3.96; H7 0.71 -2.06 2.39; C8 2.09 -0.94 3.63; H9 2.08 -0.17 4.41; H10 2.56 -1.85 4.03; H11 2.74 -0.58 2.81; W(s) -0.17 0.20 0.13; W(s) 2.58 0.19 -0.01"}}, "notes": ["In RPBE the reactant lies above the free molecule at this structure, so that method's rates here mean little.", "No barrier was sought between the gas and its adsorbed state."], "run_times": ["a search for a fragment's poses with the learned potential PET-MAD (75 atoms): 293 s on 16 vCPUs (AMD EPYC).", "a search for a step's saddles with the learned potential PET-MAD (75 atoms): 993 s on 16 vCPUs (Intel Xeon).", "rev-vdW-DF2 search for a saddle and its ends in our DFT code, with the learned potential PET-MAD choosing the steps, 2 runs (75 atoms): 2,006 to 2,180 s each on 16 vCPUs (AMD EPYC, Intel Xeon).", "rev-vdW-DF2 relaxation of a slab in our DFT code (64 atoms): 78 s on 16 vCPUs (Intel Xeon).", "rev-vdW-DF2 single point on a slab in our DFT code, with a search for lower electronic states, 3 runs (64 to 75 atoms): 122 to 1,744 s each on 16 vCPUs (AMD EPYC, Intel Xeon).", "r²SCAN+rVV10 single point on a slab in our DFT code, with a search for lower electronic states, 2 runs (64 to 75 atoms): 151 to 157 s each on 16 vCPUs (AMD EPYC).", "optB88-vdW single point on a slab in our DFT code, with a search for lower electronic states, 2 runs (64 to 75 atoms): 45 to 79 s each on 16 vCPUs (AMD EPYC, Intel Xeon).", "RPBE single point on a slab in our DFT code, with a search for lower electronic states, 2 runs (64 to 75 atoms): 29 to 161 s each on 16 vCPUs (AMD EPYC, Intel Xeon).", "searches for saddles and their ends with a learned potential, and not DFT (75 atoms): 19 s on one shared H100.", "rev-vdW-DF2 force constants of an adsorbate by finite differences in our DFT code, 2 runs (75 atoms): 875 to 3,044 s each on 16 vCPUs (AMD EPYC, Intel Xeon)."]}